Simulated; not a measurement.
{"formula": "BiTi8O7", "space_group": "Cmmm", "property": "surface energy and work function", "of": {"face": "(1 3 0)", "terminations": ["Bi, with O at 0.18 Å beneath it as cut", "O, with Ti at 0.34 Å beneath it as cut"]}, "method": {"name": "r²SCAN on a slab", "program": "dft", "known_error": "In our r²SCAN tests on four faces of Fe and Ni, work functions were 0.25 to 1.0 eV too low, and Fe's mean surface energy matched measurement; other magnets' are untested."}, "notes": ["The slab was started in the crystal's magnetic order, and no other was tried at the face.", "The surface stress is rough: in our test on one face of a metal, it went from 0.8 to 1.9 N/m with the mesh and the thickness.", "The slab's two sides differ, so its energy and stress are their means, and any pair of numbers is in the order of the terminations.", "The slab is bare and stoichiometric. A learned potential (PET-OMat) chose its cut and starting positions, from which r²SCAN relaxed it, with its middle held. A reconstruction may have been missed, and no other thickness was tried.", "The values leave out spin–orbit coupling.", "The remaining notes are on the crystal's structure and ground state.", "Without a U, r²SCAN can turn an insulating oxide or halide with moments into a metal."], "caution": "The crystal's structure or ground state is in some doubt; see the notes after the results.", "values": {"mean_surface_energy_J_per_m2": 1.48, "work_function_eV": [3.96, 3.73], "mean_tensile_surface_stress_averaged_over_directions_N_per_m": 0.7, "outer_atoms_move_out_from_slab_middle_A": [{"Bi": 0.1}, {"O": -0.08}]}, "structure": {"cell": {"a": 7.791, "b": 16.872, "c": 3.02}, "sites": [["Bi", "2a", 0, 0, 0], ["Ti", "4h", 0.328, 0, 0.5], ["Ti", "4j", 0, 0.2957, 0.5], ["Ti", "8p", 0.1841, 0.1713, 0], ["O", "2b", 0.5, 0, 0], ["O", "4j", 0, 0.1778, 0.5], ["O", "8q", 0.1777, 0.3795, 0.5]], "relaxed_in": "r²SCAN", "starting_structure": "a calculated one from the Materials Project", "slab": {"atoms": 48, "thickness_A": 13.7, "surface_cell": {"a": 3.02, "b": 14.41, "gamma": 90.0}}}, "ground_state": {"method": "r²SCAN", "program": "dft", "energy_above_hull_meV_per_atom": 29, "magnetic_order": "ferromagnetic", "kind_of_order_is_decided_in_this_method": false}, "notes_on_the_results": {"notes": ["The cut breaks 11.5 Ti–Ti (2.85 to 2.94 Å), 9.2 Bi–Ti (2.97 to 3.23 Å) and 9.2 Ti–O (1.98 to 2.03 Å) bonds per nm², for the two new faces together.", "Another cut of this face gives 1.42 J/m².", "The remaining notes are on the crystal's structure and ground state.", "The magnetic order is undecided, since the lowest states are too close to rank with confidence. DFT often gives a metal weak moments that the real one lacks, so this one's may not be real."]}, "run_times": {"this_property": ["The learned potential PET-OMat, first guess at the structure, which DFT may not use (16 atoms): 10 s on 4 vCPUs (AMD EPYC).", "The learned potential PET-OMat, screening and relaxations of candidate slabs, 3 runs (at most 96 atoms): from 94 s (1 face) to 2.7 min (12 faces) on 16 vCPUs (AMD EPYC), summing to 6.0 min.", "r²SCAN relaxation in a fixed cell, 3 runs (spin-polarised, cell with vacuum): from 6.9 min (32 atoms, 60 k-points, 6 steps) to 67 min (96 atoms, 18 k-points, 9 steps) on 16 vCPUs (AMD EPYC), summing to 1.7 h.", "r²SCAN relaxation in a fixed cell, 2 runs (spin-polarised, cell with vacuum, 7 steps): 39 min (32 atoms, 48 k-points) and 4.2 h (64 atoms, 24 k-points) on 32 vCPUs.", "r²SCAN single point, 8 runs (spin-polarised): from 75 s (16 atoms, 1,008 k-points) to 20 min (48 atoms, 72 k-points, cell with vacuum) on 16 vCPUs, summing to 47 min.", "r²SCAN single point, 2 runs (spin-polarised, cell with vacuum): 12 min (96 atoms, 36 k-points) and 2.1 h (64 atoms, 54 k-points) on 32 vCPUs (Intel Xeon).", "r²SCAN relaxation in a fixed cell, with its SCF unconverged, 2 runs (spin-polarised, cell with vacuum): 18 min (32 atoms, 48 k-points, 2 steps) and 45 min (64 atoms, 24 k-points) on 16 vCPUs (AMD EPYC).", "r²SCAN single point, with its SCF unconverged (64 atoms, 54 k-points, spin-polarised, cell with vacuum): 76 min on 16 vCPUs (AMD EPYC).", "Together these used 307 vCPU-hours.", "These runs were for 5 cuts of its faces together."]}}